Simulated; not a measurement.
{"material": "amorphous Sb₂₃Ge₉In₅Se₆₃", "nominal_atomic_percent": {"Ge": 9.0, "In": 5.0, "Sb": 23.0, "Se": 63.0}, "how_its_cells_were_made": "A learned potential (a NEP) cooled 6 melts of about 100 atoms (starting temperature 1200 K) at 0.7 K/ps, under 0.3 GPa, and another, PET-MAD, annealed them. VASP, in r²SCAN+rVV10 without spin, then relaxed each glass's atoms and volume at 0 K. The melts were cooled under a load, which was chosen to bring six trial glasses near their measured densities. So fast a quench leaves more disorder than a real glass has, and the composition may really crystallise or unmix.", "cell": "Number 5 of 6. One cell's values scatter about the glass's.", "atoms_in_the_cell": {"Ge": 9, "In": 5, "Sb": 23, "Se": 63}, "structure": {"method": "A learned potential's quench, last relaxed in r²SCAN+rVV10 by our DFT code.", "cubic_cell_side_angstrom": 14.497, "positions_angstrom": {"Ge": [[13.25, 6.23, 9.29], [13.92, 1.01, 12.89], [10.32, 8.39, 8.66], [2.39, 11.05, 14.33], [7.54, 3.17, 9.62], [14.22, 12.78, 6.14], [10.23, 4.66, 7.77], [6.81, 0.34, 3.63], [10.28, 4.66, 0.59]], "In": [[0.01, 0.31, 2.31], [11.82, 9.38, 5.04], [12.12, 13.82, 9.63], [13.47, 10.71, 9.39], [9.14, 1.13, 6.72]], "Sb": [[5.37, 3.16, 2.46], [13.69, 7.27, 2.65], [3.35, 8.66, 6.74], [9.45, 11.79, 11.23], [8.26, 10.93, 3.11], [0.97, 2.68, 8.21], [10.59, 0.46, 0.78], [1.24, 5.1, 5.22], [3.02, 0.33, 14.31], [6.93, 9.44, 7.34], [4.76, 4.95, 11.4], [9.51, 8.45, 1.03], [6.92, 14.12, 12.85], [4.83, 12.41, 5.92], [5.67, 10.55, 13.45], [12.16, 3.68, 4.24], [12.43, 4.22, 12.28], [4.78, 6.8, 3.55], [0.36, 7.94, 12.8], [1.01, 10.6, 3.6], [3.45, 6.66, 14.48], [4.76, 3.05, 7.77], [8.46, 6.46, 12.23]], "Se": [[12.51, 11.86, 11.46], [0.91, 9.02, 9.57], [4.0, 9.79, 0.96], [3.1, 4.77, 3.35], [3.89, 4.16, 13.72], [9.73, 13.13, 9.07], [5.32, 12.99, 3.41], [6.48, 12.58, 0.37], [10.12, 4.64, 2.92], [12.95, 10.65, 3.06], [1.44, 0.03, 12.24], [9.29, 9.05, 4.61], [11.79, 0.69, 6.98], [0.04, 7.61, 7.88], [6.74, 12.24, 11.07], [9.18, 8.86, 12.97], [8.12, 5.62, 0.17], [9.26, 3.62, 5.92], [7.26, 1.41, 1.56], [4.71, 9.63, 8.7], [5.99, 7.17, 12.11], [8.9, 14.26, 4.52], [12.16, 1.33, 3.03], [10.09, 11.03, 1.27], [7.06, 8.97, 1.78], [10.22, 2.61, 13.83], [1.86, 1.94, 1.46], [11.91, 13.17, 5.69], [7.26, 11.93, 6.73], [0.51, 10.54, 6.16], [12.72, 1.49, 10.92], [14.25, 4.65, 2.89], [1.14, 13.81, 4.57], [2.1, 12.94, 1.32], [14.14, 3.13, 13.88], [8.36, 9.33, 9.63], [4.32, 10.12, 4.78], [0.04, 5.27, 11.0], [6.79, 5.22, 3.23], [11.5, 10.2, 7.62], [2.89, 7.81, 12.19], [6.45, 4.96, 8.55], [12.96, 13.94, 0.03], [5.53, 1.96, 4.77], [4.1, 1.85, 10.01], [2.59, 4.7, 7.98], [0.89, 6.25, 0.22], [9.85, 3.58, 9.83], [6.66, 3.17, 11.82], [3.53, 11.74, 12.39], [12.61, 4.48, 7.8], [11.57, 7.46, 10.46], [7.17, 1.11, 8.45], [11.94, 6.08, 14.16], [0.64, 2.61, 5.6], [9.56, 14.17, 12.66], [12.73, 6.97, 5.07], [9.48, 6.82, 7.11], [5.02, 6.74, 6.14], [14.49, 13.1, 8.51], [0.23, 10.21, 14.2], [2.81, 0.78, 8.32], [1.58, 8.04, 3.39]]}}, "density": {"method": "The volume that VASP's r²SCAN+rVV10 gave after the learned potential's quench.", "known_error": "It was about 4% under the measured density in 32 chalcogenide glasses and films.", "g_per_cm3": 4.91}, "thermal_conductivity": {"method": "Calculated by the harmonic theory of Allen and Feldman, in r²SCAN+rVV10 without spin, by our plane-wave PAW DFT code. That relaxed the cell's atoms again at its volume, to 0.003 eV/Å, and found its force constants by perturbation theory, at 300 eV and Γ. They were interpolated to 4×4×4 wavevectors, with the long-ranged forces of the Born charges. A mode's diffusivity sums its couplings to the others by the heat flux, and we gave that sum's delta function a Gaussian's standard deviation of 0.35 meV, which is four spacings of the lower half of the modes. The modes have Bose–Einstein statistics, and the structure is frozen at every temperature. Anharmonicity, the long free paths of sound waves, any electrons' heat and a film's interfaces are left out.", "known_error": "It usually reads low, and it failed its check on changes. For about 35 chalcogenide glasses and films at room temperature, it gave a median of about 0.75 of the measured value, and 0.6 to 1.15 for eight in ten. Most bulk selenides read about 0.7, as did Ge₂Sb₂Te₅, the best-measured film, while one laboratory's films and two Te-rich glasses mostly read high. It followed the changes among bulk Ge–Ga–Se glasses, but among like tellurides it did worse than assuming none. Other temperatures are unchecked, and many such glasses soften or crystallise below 600 K.", "at_300_k_w_per_m_k": 0.149, "along_x_y_and_z_at_300_k_w_per_m_k": [0.15, 0.161, 0.137], "by_temperature_w_per_m_k": {"100 K": 0.133, "150 K": 0.142, "200 K": 0.146, "250 K": 0.148, "300 K": 0.149, "400 K": 0.15, "500 K": 0.151, "600 K": 0.151}}, "dielectric_response": {"method": "Perturbation theory in r²SCAN+rVV10 by our DFT code, on one shifted k-point, with the ions' part from the harmonic modes at Γ. One soft mode can dominate that part in a cell.", "known_error": "These weren't checked against measurements, and defect levels in a quenched cell's gap can inflate them. In 99 chalcogenide cells the electronic constant was a median 6% above that of a method in VASP, and the static one 9%.", "electronic_dielectric_constant": 8.43, "static_dielectric_constant": 19.9, "mean_born_charges_e": {"Ge": 2.61, "In": 3.12, "Sb": 2.89, "Se": -1.67}}, "run_times": ["r²SCAN+rVV10 relaxation, perturbation theory with a field and Allen–Feldman sums in our DFT code (100 atoms): 1,273 s on 16 vCPUs (AMD EPYC)."]}